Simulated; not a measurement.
{"formula": "Ge3AsTe4", "space_group": "Imm2", "property": "plasma frequency and Fermi velocity", "method": {"name": "r²SCAN+rVV10", "program": "The DFT code and BoltzTraP2 26.3.1", "known_error": "In our tests on 28 metals, its plasma frequencies missed the measured ones by 13% in the median and were mostly too high, most of all in the magnets Fe and FeSn, at 1.7 and 2.6 times the measured."}, "notes": ["BoltzTraP2 interpolated the bands from 2921 irreducible k-points. The sums over the Fermi surface are at 300 K, without spin–orbit coupling. The plasma frequency is Drude's, unscreened. All electrons are taken to have one mean free path λ, which isn't calculated. Correlations that make electrons heavier are left out."], "values": {"plasma_frequency_eV": 4.68, "rms_fermi_velocity_1e5_m_per_s": 8.26, "resistivity_times_mean_free_path_1e-16_ohm_m2": 20.5, "lowest_plasma_frequency_eV": 4.58, "highest_plasma_frequency_eV": 4.88, "resistivity_times_mean_free_path_along_best_axis_1e-16_ohm_m2": 19.3, "resistivity_times_mean_free_path_along_worst_axis_1e-16_ohm_m2": 22.2}, "structure": {"cell": {"a": 5.93, "b": 11.799, "c": 5.961}, "sites": [["Ge", "2a", 0, 0, 0], ["Ge", "4d", 0, 0.2502, 0.499], ["As", "2b", 0, 0.5, 0.0174], ["Te", "2a", 0, 0, 0.5313], ["Te", "2b", 0, 0.5, 0.519], ["Te", "4d", 0, 0.2504, 0.0312]], "relaxed_in": "r²SCAN+rVV10", "starting_structure": "a calculated one from the Alexandria database"}, "ground_state": {"method": "r²SCAN+rVV10", "program": "dft", "energy_above_hull_meV_per_atom": 84, "magnetic_order": "none"}, "notes_on_the_results": {"notes": ["The plasma frequency is 4.88 eV along a, 4.58 along b and 4.58 along c, with a root mean square of 4.68. On their own k-mesh, these sums have 0.32 states per eV and atom at the Fermi level.", "The resistivity times λ is 19.3 × 10⁻¹⁶ Ω m² along b, 20.2 along a and 22.2 along c, with a harmonic mean of 20.5."]}, "run_times": {"this_property": ["r²SCAN+rVV10 single point with band energies, 10 runs (8 atoms, 240 k-points): from 12 s (bands at 66 k-points) to 78 s (bands at 1,461 k-points) on 16 vCPUs (AMD EPYC), summing to 6.1 min.", "BoltzTraP2, band interpolation and Boltzmann transport, 5 runs (8 atoms): from 9 s (5 bands, 66 irreducible k-points) to 52 s (6 bands, 2,921 irreducible k-points) on 4 vCPUs (AMD EPYC), summing to 94 s.", "Together these used 1.7 vCPU-hours."]}}